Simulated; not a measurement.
{"formula": "ZnRhF5", "space_group": "C2/c", "property": "point defect", "of": {"defect": "interstitial Rh"}, "method": {"name": "r²SCAN supercell at one k-point, searched from several starting structures in PBEsol, corrected for its size, and set against HSE06's band edges", "program": "VASP 6.6.1, with our DFT code for the band edges and the permittivity, and pydefect 0.10.1 for the correction"}, "notes": ["Charges from +3 to +1 were calculated, in a supercell of 70 atoms whose images lie 9.7 Å apart. There, at one mean-value k-point, away from Γ, VASP relaxed seven defect structures with PBEsol, and then, with r²SCAN, the best at each charge that the defect held. A relaxation stops, often at its first step in the second functional, once it is predicted to gain under 4 meV more in the first or 8 meV in the second, and that gain is counted. One that runs out of steps may have up to 50 meV left. The size correction (after Kumagai and Oba) uses a static permittivity of 5.1 to 12.5 by axis.", "Only its likeliest places were calculated, so a lower one may have been missed. Only the nearest neighbours are listed, so longer bonds may be left out.", "The remaining notes are on the crystal's structure and ground state.", "In our tests on compounds of Rh, Ir, Pd, Pt or Au with oxygen or a halogen, the gap in r²SCAN was typically 30 to 50% narrower than HSE06's, which may itself be too wide."], "caution": "Some of these results are doubtful; see the notes after them.", "values": {"stable_charges": null, "transition_levels": null, "formation_energy_with_fermi_level_at_valence_band_top_eV": null, "formation_energy_with_fermi_level_in_mid_gap_eV": null}, "structure": {"cell": {"a": 8.333, "b": 6.293, "c": 7.351, "beta": 114.21}, "sites": [["Zn", "4e", 0, 0.4811, 0.25], ["Rh", "4a", 0, 0, 0], ["F", "4e", 0, 0.1179, 0.25], ["F", "8f", -0.035, 0.3059, 0.5337], ["F", "8f", 0.2482, 0.5662, 0.8546]], "relaxed_in": "r²SCAN", "starting_structure": "a calculated one from the Alexandria database"}, "ground_state": {"method": "r²SCAN", "program": "our DFT code", "energy_above_hull_meV_per_atom": 71, "magnetic_order": "none"}, "notes_on_the_results": {"notes": ["The band edges are HSE06's, by our DFT code, 3.2 eV apart. Aligned by the mean electrostatic potential, HSE06's valence-band top lies 1.28 eV below r²SCAN's, and its conduction-band bottom 0.65 eV above r²SCAN's, whose gap is 1.29 eV with the supercell's settings. Unless it is said below, a deep level stays put while those edges move, so its depth changes by that edge's shift.", "The defect's levels aren't settled, since at a charge of +2 and +1 the whole cell rearranged. Started from the same rearrangement, the perfect supercell gains nothing that matters in PBEsol, so the rearrangement is the defect's own, and reaches too far for this cell.", "The study goes on without counting those runs of the defect, so none of the numbers below is settled. That leaves no calculated state at a charge of +2 and +1, though one there may be stable. It may lie far lower, so any formation energy below may be far too high, and any charge beyond those that were calculated is a guess. As the Fermi level rises through the gap, the defect's charge goes from +3 to +2, then +1, then 0. (+3/+2) isn't settled: at a charge of +2, a state that holds its electron may be missing. (+2/+1) isn't settled: at a charge of +2, a state that holds its electron may be missing. (+1/0) isn't settled: at a charge of +1, a state that holds its electron may be missing. It isn't known whether the defect can turn negative.", "At a charge of +3, it has 5 F at 1.97 to 2.07 Å, and one Zn atom has moved 0.8 Å away from it.", "Formation energy, not settled: 4.18 eV with the Fermi level in mid-gap (−0.66 eV at the valence-band top and 8.28 eV or less at the conduction-band bottom), under the conditions of growth that favour the defect most, with a chemical potential, counted from the element at 0 K, of 0.00 eV for Rh, in equilibrium with elemental Rh. Under the conditions that favour it least, it costs 3.19 eV more. Where the energy is below zero, the defect would form until it had moved the Fermi level. These energies put the crystal 71 meV per atom above its competing phases of other formulas, so it is taken as level with them, which narrows the chemical potentials' range or fixes them.", "At a charge of +3, +2 and +1 at least one starting structure didn't settle, or rearranged the whole cell, and is left out. Where Rh has a partly filled d or f shell, its levels are less sure, since r²SCAN misplaces such a shell. Not every starting structure settled in the search for a distortion that traps an electron at a charge of +3, so a lower state at a charge of +2 may have been missed.", "These further numbers aren't settled. States at a charge of +2 and +1 aren't counted, since the whole cell rearranged. If they are counted, then by r²SCAN's own states, at +3, +2 and +1, (+3/+2) lies 0.09 eV above the valence-band top, and (+2/+1) lies 1.08 eV above the valence-band top. The formation energy in mid-gap is then 2.13 eV, under the conditions of growth that favour the defect most.", "The remaining notes are on the crystal's structure and ground state.", "The crystal's relaxation moved far from the starting structure."], "on_the_method": {"known_error": "This sort of defect wasn't checked systematically, but donors' levels deeper than 0.1 eV were 0.4 eV from measured ones on average, and anion vacancies' 0.6 eV; formation energies were 0.5 eV off for Schottky and Frenkel pairs, nearly all in halides, and a like calculation of neutral oxygen vacancies was 0.8 eV off."}}, "run_times": {"this_property": ["Our DFT code, r²SCAN single point (14 atoms, 63 k-points): 5 s on 4 vCPUs (AMD EPYC).", "Our DFT code, HSE06 single point with band energies (14 atoms, 98 k-points, bands at 2 k-points): 72 s on 16 vCPUs (Intel Xeon).", "Our DFT code, r²SCAN single point with band energies (14 atoms, 128 k-points, bands at 4 k-points): 7 s on 4 vCPUs (AMD EPYC).", "Our DFT code, r²SCAN DFPT Γ-point phonons, permittivity and Born charges with their ground state (14 atoms, 147 k-points, further k-points of its own for the field's response): 86 s on 16 vCPUs (Intel Xeon).", "pydefect, finite-size charge corrections, 10 runs: 2 to 4 s each on 4 vCPUs, summing to 25 s.", "Its runs, timed or not, include those on the perfect crystal, and any on an element, but not those behind its hull of competing phases."]}}